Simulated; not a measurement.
{"formula": "CrFePd6", "space_group": "P4/mmm", "property": "magnetic ground state among collinear orders", "method": {"name": "r²SCAN", "program": "dft", "known_error": "On metals of V to Ni other than oxides and halides in our tests, it told rightly whether a magnet has a net moment or is an antiferromagnet in 82 of 96, made strong magnets' net moments 14% too large on average, and gave moments to 13 of 22 that have no magnetic order. Its competing phases and elements may have used any of our builds. Put on one zero, their energies agreed within 0.13 meV per atom in nine of ten, but about one magnetic run in fifty ended in another state."}, "notes": ["The moments are spins alone, and a site's is that within a sphere whose radius is about 0.4 of its atom's shortest bond.", "A label such as Pd2 counts that element's sites, in the structure's order.", "r²SCAN puts the magnetic metals Cr, Fe and Co too low in energy beside many of their compounds, so one that has been made can seem unstable, most of all where that element is among its competing phases.", "Plain r²SCAN's moments in the antiferromagnetic metals that we tested were about right where the measured ones are large, but 1 to 2 μB too high where those are about 2 μB or less. Plain r²SCAN also gives moments, small or large, to many metals that have no magnetic order."], "caution": "Some of these results are doubtful; see the notes after them.", "structure": {"cell": {"a": 3.89, "c": 7.722}, "sites": [["Cr", "1a", 0, 0, 0], ["Fe", "1b", 0, 0, 0.5], ["Pd", "1c", 0.5, 0.5, 0], ["Pd", "1d", 0.5, 0.5, 0.5], ["Pd", "4i", 0, 0.5, 0.2551]], "relaxed_in": "r²SCAN", "starting_structure": "a calculated one from the Alexandria database"}, "values": {"magnetic_order": "antiferromagnetic", "kind_of_order_is_decided_in_this_method": true, "net_moment_μB_per_formula_unit": 0.0, "site_moments_μB": {"Cr": [3.45, -3.45], "Fe": [3.58, -3.58], "Pd2": [0.3, -0.3], "Pd3": [0.22, -0.22]}, "list_of_orders": [{"order": "spins opposed in all of the Cr–Cr pairs at 3.87 Å, all of the Fe–Fe pairs at 3.87 Å and none of the Cr–Fe pairs at 3.88 Å", "energy_meV_per_magnetic_atom": -34}, {"order": "the ground state's order (spins opposed in all of the Cr–Cr pairs at 3.87 Å, none of the Fe–Fe pairs at 3.87 Å and half of the Cr–Fe pairs at 3.88 Å)", "energy_meV_per_magnetic_atom": -29}, {"order": "Cr opposed to Fe (spins opposed in none of the Cr–Cr pairs at 3.87 Å, none of the Fe–Fe pairs at 3.87 Å and all of the Cr–Fe pairs at 3.88 Å)", "energy_meV_per_magnetic_atom": -6.6}, {"order": "parallel spins", "energy_meV_per_magnetic_atom": 0}]}, "ground_state": {"method": "r²SCAN", "program": "dft", "energy_above_hull_meV_per_atom": 16}, "notes_on_the_results": {"notes": ["By their coarse meshes of k-points, the list's energies can be several meV off.", "Spins are opposed in half of the Cr–Fe pairs at 3.86 Å and in all of the Cr–Cr pairs at 3.89 Å.", "This is the lowest state found from 11 collinear starts. The list's distances and energies, per Cr or Fe atom, are from rougher runs with fewer k-points, on the structure relaxed from parallel spins. With the two compared states relaxed and with the full k-points, this state lies 32 meV per Cr or Fe atom below parallel spins. The order that is lowest in the list ends 1.4 meV per Cr or Fe atom above this one. The list leaves out further states, from −6.5 up.", "In its magnetic order, a distortion shifts atoms by up to 0.03 Å, which is averaged out in the structure that is given."]}}